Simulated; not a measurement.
{"series": "Cl adatoms on metals' bcc (110) faces", "what_changes": "the substrate's metal", "about": "These values are gathered from the members' own records, and the series may have further members that aren't given here. A pair of members is compared in the methods that have both. The methods disagree on it if two put it in opposite orders, each by more than any stated margin, and it's otherwise too close to tell if one is within that margin. Signs are counted likewise. A percentage is null where the mean size is within the margin. Agreement between methods doesn't show that they're right.", "quantities": [{"quantity": "barrier for hopping, in the easiest direction, in eV", "methods_and_checks": ["Plane-wave PAW in the DFT code. Sites and paths were searched on a learned potential that was corrected to each member's first method, and were converged in every semilocal one, while any hybrid's values are single points. A barrier for hopping is the highest saddle on the lowest route that was found from the adatom's lowest site to a copy of it, less that site's energy. On flat faces, mostly of metals, r²SCAN+rVV10's barriers have a median error of 26% against 87 measurements, which misses our mark of 20%."], "members": [{"member": "Fe(110)", "RPBE": 0.166, "r²SCAN+rVV10": 0.172}, {"member": "Mo(110)", "r²SCAN+rVV10": 0.222, "PBEsol": 0.229, "RPBE": 0.136}, {"member": "Ta(110)", "r²SCAN+rVV10": 0.39, "PBEsol": 0.37, "RPBE": 0.272}, {"member": "W(110)", "r²SCAN+rVV10": 0.22, "PBEsol": 0.218, "RPBE": 0.127}], "agreement": {"margin": 0.02, "r²SCAN+rVV10 against RPBE": {"on_each_member's_sign": {"agree": 4, "disagree": 0}, "on_each_pair's_order": {"agree": 3, "disagree": 2, "too_close_to_tell": 1}, "mean_difference": 0.0757, "mean_absolute_difference_as_percent_of_the_mean_size": 43.2, "mean_absolute_difference_in_changes_between_members_as_percent_of_their_mean_size": 73.8}, "PBEsol against RPBE": {"on_each_member's_sign": {"agree": 3, "disagree": 0}, "on_each_pair's_order": {"agree": 2, "disagree": 0, "too_close_to_tell": 1}, "mean_difference": 0.094, "mean_absolute_difference_as_percent_of_the_mean_size": 52.7, "mean_absolute_difference_in_changes_between_members_as_percent_of_their_mean_size": 4.8}}}, {"quantity": "adsorption energy, in eV", "methods_and_checks": ["Plane-wave PAW in the DFT code. Sites and paths were searched on a learned potential that was corrected to each member's first method, and were converged in every semilocal one, while any hybrid's values are single points. An adsorption energy is from the clean slab and the free atom, and is negative where the atom binds. Against 26 measured adsorption energies of metal atoms, nearly all on metals, r²SCAN+rVV10's median error is 26% (0.53 eV; always guessing the measured median gives 15%), and it binds too strongly in 21. That misses our mark of 10%."], "members": [{"member": "Fe(110)", "RPBE": -3.639, "r²SCAN+rVV10": -4.503}, {"member": "Mo(110)", "r²SCAN+rVV10": -4.565, "PBEsol": -4.629, "RPBE": -3.868}, {"member": "Ta(110)", "r²SCAN+rVV10": -5.113, "PBEsol": -5.056, "RPBE": -4.305}, {"member": "W(110)", "r²SCAN+rVV10": -4.433, "PBEsol": -4.512, "RPBE": -3.729}], "agreement": {"margin": 0.02, "all methods": {"on_each_member's_sign": {"agree": 4, "disagree": 0}, "on_each_pair's_order": {"agree": 5, "disagree": 1}}, "r²SCAN+rVV10 against RPBE": {"on_each_member's_sign": {"agree": 4, "disagree": 0}, "on_each_pair's_order": {"agree": 5, "disagree": 1}, "mean_difference": -0.768, "mean_absolute_difference_as_percent_of_the_mean_size": 19.8, "mean_absolute_difference_in_changes_between_members_as_percent_of_their_mean_size": 28.3}, "PBEsol against RPBE": {"on_each_member's_sign": {"agree": 3, "disagree": 0}, "on_each_pair's_order": {"agree": 3, "disagree": 0}, "mean_difference": -0.765, "mean_absolute_difference_as_percent_of_the_mean_size": 19.3, "mean_absolute_difference_in_changes_between_members_as_percent_of_their_mean_size": 5.6}}}]}